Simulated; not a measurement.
{"formula": "ErCuGe", "space_group": "P6_3mc", "property": "electric field gradients and quadrupole couplings", "method": {"name": "r²SCAN", "program": "our DFT code", "known_error": "In our tests on 74 crystals, 83 quadrupole couplings of various elements lay typically 10% from the measured ones, and within 25% four times in five, though small ones can be far off."}, "notes": ["The gradients are for atoms at rest. Vzz is the tensor's principal value of largest size. A coupling is the size of eQVzz/h, for the isotope's tabulated quadrupole moment Q (Stone, IAEA, INDC(NDS)-0833, 2021).", "In our tests on five metals of lanthanides with 4f in the core, each relaxed in both codes, our DFT code's and VASP's gradients at atoms other than the lanthanide and Pt differed by up to a quarter, and small ones and their asymmetries by more.", "Any hyperfine field from the 4f moments of Er is left out.", "The remaining notes are on the crystal's structure and ground state.", "Er is calculated as trivalent, with its 4f electrons held in the core, so their moment and levels are left out. Its PAW file is pslibrary's, regenerated with an added f projector that was set by agreement with VASP."], "caution": "Some of these results are doubtful; see the notes after them.", "structure": {"cell": {"a": 4.21, "c": 7.103}, "sites": [["Er", "2a", 0, 0, 0], ["Cu", "2b", "1/3", "2/3", 0.2109], ["Ge", "2b", "1/3", "2/3", 0.7762]], "relaxed_in": "r²SCAN", "starting_structure": "a calculated one from the Materials Project"}, "values": {"sites": {"Er": {"Vzz_1e21_V_per_m2": null}, "Cu": {"Vzz_1e21_V_per_m2": 3.54, "asymmetry": 0.0, "Vzz_axis": "along c", "isotope": "63Cu", "quadrupole_coupling_size_MHz": 18.9, "highest_NQR_line_MHz": 9.43}, "Ge": {"Vzz_1e21_V_per_m2": 4.08, "asymmetry": 0.0, "isotope": "73Ge", "quadrupole_coupling_size_MHz": 19.3, "highest_NQR_line_MHz": 3.22}}}, "ground_state": {"method": "r²SCAN", "program": "our DFT code", "energy_above_hull_meV_per_atom": 0, "magnetic_order_without_4f_moments": "none"}, "notes_on_the_results": {"notes": ["In 10²¹ V/m², Vzz comes out as −2.69 (asymmetry 0.00) at Er. That isn't given as a value, since the 4f electrons are frozen as a round shell, which leaves out their own gradient.", "By Löwdin's projections, Cu's d orbitals hold 9.69 electrons, and dxy + dx²−y² − (dxz + dyz)/2 − dz² is −0.06, with z along the axis of Vzz. These counts move charge from anions to cations, so they compare only between sites with like neighbours, and to about 0.03 electron. A positive imbalance makes Vzz more positive, but uneven p orbitals, which aren't counted, often outweigh it.", "At Ge, a coarser mesh of k-points may change the gradient by up to a quarter, or by 0.04 × 10²¹ V/m² where it is small.", "The remaining notes are on the crystal's structure and ground state.", "Only estimates put some other structures of this formula higher, so one may still be lower. They rest partly on a stored DFT result in VASP's r²SCAN, shifted by a fit to the scale of our DFT code's r²SCAN, and partly on structures that a learned potential relaxed, and DFT didn't."]}, "run_times": {"this_property": ["Our DFT code, r²SCAN single point with electric field gradients, 2 runs (6 atoms): 40 s (2,025 k-points) and 75 s (4,356 k-points) on 4 vCPUs (AMD EPYC).", "Our DFT code, r²SCAN single point (6 atoms, 1,008 k-points): 24 s on 4 vCPUs (AMD EPYC).", "Together these used 9.3 vCPU-minutes."]}}